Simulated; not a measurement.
{"formula": "RuCuAl2", "space_group": "P4/mmm", "property": "orbital make-up of the electronic states", "method": {"name": "r²SCAN, with Löwdin's projections of the states", "program": "our DFT code", "known_error": "In our tests on 61 crystals, our DFT code and VASP agreed within 0.05 eV on a centre and 1 point on a share nine times in ten, but another choice of orbitals often changes a share by 10 to 60% of itself, and typically moves a centre by 0.1 eV, or by 0.3 for an early metal's d and 0.7 for a metal's p."}, "notes": ["Our DFT code projects the states on free atoms' orbitals, made orthogonal by Löwdin's method, and our own script averages over energy, so counts and shares are approximate.", "A shell's centre is the mean energy of the middle 80% of its filled states, over all its element's atoms, and its marks are the means around their 10% and 90% points. Its count includes its share of the bonds, so a formally empty shell has one too.", "Energies are from the Fermi level, and states are counted down to −12 eV, or −17 for Al 3p. A shell may have gaps between its marks, so its centre is a mean and needn't be a level. Weight in a distant band can pull a mark far out, and the centre too.", "Densities of states are of both spins, and are converged to about 5%, except beside narrow peaks and in dips. Those at the Fermi level are averaged over about 0.1 eV, so beside a steep edge they take in its tail.", "The rest of the states lies in shells that aren't named, such as most elements' outer s, or in no orbital, as between the atoms. Most metals' empty p shells aren't projected on, so their neighbours' counts and shares take in part of that weight."], "values": {"filled_shells": {"Ru 4d": {"electrons_per_atom": 7.7, "centre_eV": -2.82, "lower_mark_eV": -5.5, "upper_mark_eV": -1.0}, "Cu 3d": {"electrons_per_atom": 9.7, "centre_eV": -4.12, "lower_mark_eV": -5.3, "upper_mark_eV": -2.9}, "Al 3p": {"electrons_per_atom": 2.2, "centre_eV": -4.52, "lower_mark_eV": -8.3, "upper_mark_eV": -1.2}}, "states_at_the_fermi_level_per_eV_per_atom": 0.35, "mean_states_per_eV_per_atom_in_ranges_from_the_fermi_level": {"−1.5 to 0 eV": 0.4, "−0.3 to 0 eV": 0.37, "0 to 0.3 eV": 0.35, "0 to 1.5 eV": 0.33}, "shares_at_the_fermi_level_percent": {"Ru 4d": 45, "Al 3p": 32, "Cu 3d": 8, "the rest": 15}, "states_at_the_fermi_level_per_eV_per_atom_of_its_element": {"Ru 4d": 0.63, "Cu 3d": 0.11, "Al 3p": 0.22}}, "structure": {"cell": {"a": 4.152, "c": 3.023}, "sites": [["Ru", "1a", 0, 0, 0], ["Cu", "1c", 0.5, 0.5, 0], ["Al", "2e", 0, 0.5, 0.5]], "relaxed_in": "r²SCAN", "starting_structure": "a calculated one from the Alexandria database"}, "ground_state": {"method": "r²SCAN", "program": "our DFT code", "energy_above_hull_meV_per_atom": 35, "magnetic_order": "none"}, "notes_on_the_results": {"notes": ["Within 1.5 eV of the Fermi level the density of states, per eV and atom and averaged over about 0.1 eV, is highest (0.82) at the lower end of that range. Within 1.5 eV of the Fermi level it is lowest (0.25) at +1.40 eV."]}, "run_times": {"this_property": ["Our DFT code, r²SCAN single point with density of states (4 atoms, 972 k-points, 5,632-point k-mesh for the density of states): 23 s on 4 vCPUs (Intel Xeon)."]}}